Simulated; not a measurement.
{"formula": "Ca2B2O5", "space_group": "P2_1/c", "property": "band gap under pressure", "method": {"name": "r²SCAN, from cells of slightly less and more volume with the shape and atoms relaxed, at 0 K", "program": "dft", "known_error": "In our tests of r²SCAN on nine mostly stiff crystals without moments, the gap's dE/d ln V was on average 1.0 eV from the measured one and its dE/dP 7 meV per GPa, though a soft crystal's error per GPa can be many times that."}, "notes": ["The remaining notes are on the crystal's structure and ground state.", "The gap in r²SCAN is typically 20 to 30% too narrow, by our tests."], "structure": {"cell": {"a": 3.543, "b": 6.344, "c": 19.254, "beta": 92.43}, "sites": [["Ca", "4e", 0.2136, 0.0535, 0.2893], ["Ca", "4e", 0.2517, 0.1905, 0.562], ["B", "4e", 0.3231, 0.7496, 0.0824], ["B", "4e", 0.3368, 0.5362, 0.3436], ["O", "4e", 0.2123, 0.7369, 0.3521], ["O", "4e", 0.259, 0.6919, 0.0152], ["O", "4e", 0.2659, 0.6117, 0.1349], ["O", "4e", 0.2982, 0.0733, 0.7831], ["O", "4e", 0.4684, 0.5464, 0.5962]], "relaxed_in": "r²SCAN", "starting_structure": "a measured one from the Crystallography Open Database"}, "values": {"gap_slope_with_pressure_meV_per_GPa": 51.2, "gap_slope_with_log_volume_eV": -4.6, "least_direct_gap_slope_with_log_volume_eV": -4.67, "hydrostatic_bulk_modulus_GPa": 89.7}, "ground_state": {"method": "r²SCAN", "program": "dft", "energy_above_hull_meV_per_atom": 0, "band_gap_eV": 5.37, "magnetic_order": "none"}, "notes_on_the_results": {"notes": ["With 2% less and more volume (steps of 0.02 in ln V), and the shape and atoms relaxed, the pressure changes by +1.87 and −1.72 GPa, which is a bulk modulus of 89.7 GPa. Each 1% of volume changes a by 0.51%, b by 0.23% and c by 0.26%, and the angles too.", "The r²SCAN gap changes by +92 meV when squeezed and by −92 meV when stretched, so dE/d ln V is −4.60 eV and dE/dP is 51.2 meV per GPa.", "The least direct gap changes by +93 meV when squeezed and by −94 meV when stretched, so its dE/d ln V is −4.67 eV and its dE/dP is 52.1 meV per GPa."]}, "run_times": {"this_property": ["r²SCAN relaxation in a fixed cell, 7 runs (36 atoms, 90 k-points): from 21 s (3 steps) to 57 s (6 steps) on 16 vCPUs (AMD EPYC), summing to 4.2 min.", "r²SCAN single point with band energies, 3 runs (36 atoms, 24 k-points): from 16 s (bands at 38 k-points) to 24 s (bands at 34 k-points) on 16 vCPUs (AMD EPYC), summing to 56 s.", "Together these used 82 vCPU-minutes."]}}